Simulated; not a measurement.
{"material": "amorphous TaYO₄ on Si", "family": "amorphous insulators on silicon, germanium and other cubic channels", "design": {"channel": "Si", "host": "Y", "guest": "Ta", "share": 0.5, "nitrogen": 0}, "what": "one cell of amorphous TaYO₄", "formula": "Ta16Y16O64", "method": "Quenched from the melt with the learned potential PET-MAD, which also gave the vibrations, and relaxed with its cell in r²SCAN (our DFT code). The gap with vibrations is from one snapshot, so its difference from the gap at rest is noisy. A gap is at Γ. It passes over one filled level for every 20 anions, and up to as many empty ones that are spread over fewer than ten atoms. The optical permittivity is from r²SCAN in VASP.", "check_against_measurements": {"summary": "This method failed its check, against internal photoemission from one group on 12 channels and photoemission from seven groups on silicon. Between channels, a change in the insulator's conduction edge over the channel's valence edge was 0.68 eV off (root mean square), where 0.5 was allowed and predicting no change gives 0.70. A change of insulator was 0.69 eV off for electrons, against 0.64, and 0.87 for holes, against 0.92. Without silica, both were about twice as far off as predicting no change. Against internal photoemission, the conduction edges of insulators other than silica lay 0.5 eV too low on silicon, on average, and 0.5 eV too high on germanium. Barriers for holes were 0.7 eV too high on average, and Al₂O₃'s and HfO₂'s on silicon 0.9 to 2.3 eV too high. Nine of the alloy channels weren't compared, SiGe among them. The channel's gap, which the barrier for electrons subtracts, is unchecked, as are the density, the permittivity and the bonds.", "properties": {}}, "caveats": ["By our own rule, a cell is partly crystallised if its cations' strongest Bragg peak is over half a perfect crystal's. Glassy ones have 0.15 to 0.4 of it, and some lie between.", "The hybrid's gaps of these glasses can miss those of real films by about 2 eV either way. Silica's is 9.9 eV against a measured 8.9 (Afanas'ev and Stesmans, 2000)."], "quench_ps": 14.4, "partly_crystallised": false, "density_g_cm3": 6.134, "optical_permittivity_zz": 3.623, "gap_ev": {"r2scan": 4.217, "hse06": 5.28, "dielectric_dependent_pbe0": 6.288, "dielectric_dependent_pbe0_with_vibrations": 6.096}, "cations": {"Ta": {"anions_around": 5.375, "median_bond_angstrom": 1.952}, "Y": {"anions_around": 6.812, "median_bond_angstrom": 2.324}}, "largest_force_left_ev_angstrom": 0.046, "structure_from_learned_potential": {"lattice_angstrom": [[11.286, 0.0, 0.0], [0.0, 11.286, 0.0], [0.0, 0.0, 11.286]], "sites_fractional": [["O", 0.6705, 0.0221, 0.9855], ["Ta", 0.1841, 0.2412, 0.8374], ["O", 0.9369, 0.4911, 0.1371], ["O", 0.369, 0.4542, 0.7481], ["Y", 0.3838, 0.3336, 0.2838], ["O", 0.8749, 0.4612, 0.8676], ["O", 0.4539, 0.7389, 0.6006], ["Y", 0.167, 0.4283, 0.4691], ["O", 0.0825, 0.85, 0.4458], ["O", 0.5243, 0.478, 0.3102], ["O", 0.2732, 0.2515, 0.1454], ["O", 0.7693, 0.4705, 0.3599], ["O", 0.9502, 0.7573, 0.7299], ["O", 0.3239, 0.272, 0.913], ["Ta", 0.8386, 0.8347, 0.819], ["Ta", 0.7754, 0.9427, 0.1002], ["O", 0.7104, 0.2944, 0.953], ["O", 0.479, 0.6752, 0.074], ["Y", 0.3719, 0.2212, 0.5724], ["O", 0.7183, 0.6693, 0.6581], ["O", 0.815, 0.6817, 0.2676], ["O", 0.4129, 0.0846, 0.2396], ["Y", 0.4525, 0.5712, 0.4875], ["Y", 0.4987, 0.3479, 0.8638], ["Ta", 0.7564, 0.5599, 0.7956], ["O", 0.2013, 0.8919, 0.6315], ["O", 0.1028, 0.5047, 0.648], ["O", 0.8245, 0.9133, 0.528], ["O", 0.6829, 0.0699, 0.6406], ["O", 0.6761, 0.0776, 0.2201], ["O", 0.6642, 0.8393, 0.1469], ["O", 0.8959, 0.9976, 0.7792], ["Y", 0.3325, 0.0915, 0.0409], ["Ta", 0.6599, 0.1848, 0.0612], ["O", 0.5323, 0.2042, 0.4354], ["Y", 0.593, 0.6857, 0.2319], ["O", 0.3646, 0.3947, 0.4864], ["O", 0.0114, 0.2579, 0.1886], ["Y", 0.9073, 0.8159, 0.3695], ["Y", 0.9687, 0.3743, 0.7248], ["O", 0.615, 0.461, 0.5413], ["O", 0.5588, 0.9341, 0.4108], ["O", 0.7779, 0.6913, 0.8951], ["O", 0.2204, 0.259, 0.3709], ["Y", 0.9013, 0.341, 0.0281], ["O", 0.1995, 0.2532, 0.6732], ["O", 0.6854, 0.8766, 0.7671], ["O", 0.8757, 0.954, 0.2362], ["Y", 0.8738, 0.1467, 0.285], ["Ta", 0.8531, 0.065, 0.6112], ["Y", 0.6262, 0.8485, 0.5768], ["O", 0.8486, 0.2274, 0.6788], ["O", 0.9023, 0.6443, 0.4857], ["Y", 0.6813, 0.2763, 0.5823], ["O", 0.2224, 0.6208, 0.4619], ["Ta", 0.2417, 0.6464, 0.2888], ["Y", 0.0831, 0.7053, 0.5892], ["O", 0.5248, 0.236, 0.7089], ["Ta", 0.5445, 0.0724, 0.3304], ["O", 0.8489, 0.1178, 0.0666], ["Ta", 0.1404, 0.0007, 0.4977], ["Ta", 0.1472, 0.1823, 0.2337], ["O", 0.4027, 0.685, 0.324], ["O", 0.1311, 0.4112, 0.8538], ["Y", 0.0106, 0.0485, 0.9566], ["Ta", 0.3485, 0.8305, 0.6916], ["O", 0.8875, 0.8821, 0.9843], ["Ta", 0.9322, 0.5533, 0.2854], ["Ta", 0.2347, 0.5338, 0.7888], ["Ta", 0.6614, 0.4155, 0.2338], ["O", 0.8154, 0.4675, 0.6457], ["O", 0.2407, 0.6807, 0.7026], ["O", 0.615, 0.4973, 0.8299], ["O", 0.0136, 0.2315, 0.8916], ["Ta", 0.3508, 0.7507, 0.0174], ["O", 0.0007, 0.4341, 0.3831], ["O", 0.3813, 0.9097, 0.0497], ["Y", 0.5811, 0.0476, 0.8013], ["O", 0.6737, 0.5279, 0.1255], ["O", 0.0678, 0.0772, 0.3538], ["O", 0.2371, 0.7311, 0.1418], ["O", 0.0591, 0.6662, 0.2909], ["Ta", 0.7462, 0.5726, 0.5149], ["O", 0.2551, 0.4872, 0.2642], ["O", 0.3734, 0.8059, 0.8498], ["O", 0.6357, 0.6817, 0.443], ["O", 0.2717, 0.611, 0.9286], ["O", 0.2913, 0.0632, 0.4912], ["O", 0.0276, 0.075, 0.5921], ["O", 0.7723, 0.2905, 0.1835], ["O", 0.5151, 0.1678, 0.9656], ["O", 0.8085, 0.1581, 0.4642], ["O", 0.1427, 0.0585, 0.1139], ["O", 0.4549, 0.9635, 0.6819], ["O", 0.1923, 0.0774, 0.8806], ["O", 0.5519, 0.2879, 0.1672]]}, "structure_after_r2scan": {"lattice_angstrom": [[11.257, -0.004, -0.199], [-0.004, 11.493, -0.079], [-0.199, -0.079, 11.182]], "sites_fractional": [["O", 0.6685, 0.0207, 0.9838], ["Ta", 0.1856, 0.2468, 0.8376], ["O", 0.9334, 0.4871, 0.1403], ["O", 0.3701, 0.4632, 0.7643], ["Y", 0.388, 0.334, 0.2879], ["O", 0.8767, 0.46, 0.8725], ["O", 0.4555, 0.7327, 0.6005], ["Y", 0.1724, 0.4306, 0.4724], ["O", 0.0699, 0.8505, 0.4423], ["O", 0.5275, 0.4739, 0.3101], ["O", 0.274, 0.2485, 0.151], ["O", 0.7706, 0.4728, 0.3596], ["O", 0.9555, 0.7638, 0.7266], ["O", 0.3269, 0.276, 0.917], ["Ta", 0.8414, 0.8347, 0.8154], ["Ta", 0.7763, 0.9428, 0.0981], ["O", 0.7087, 0.2886, 0.9495], ["O", 0.4765, 0.6847, 0.0728], ["Y", 0.363, 0.2187, 0.563], ["O", 0.7189, 0.6699, 0.66], ["O", 0.8132, 0.6768, 0.2645], ["O", 0.418, 0.0792, 0.2371], ["Y", 0.4574, 0.5694, 0.4868], ["Y", 0.5028, 0.3463, 0.8619], ["Ta", 0.7606, 0.5612, 0.799], ["O", 0.2012, 0.8854, 0.6287], ["O", 0.1044, 0.507, 0.6492], ["O", 0.8161, 0.9157, 0.5299], ["O", 0.6812, 0.0757, 0.6453], ["O", 0.6787, 0.0769, 0.2155], ["O", 0.6719, 0.8374, 0.1487], ["O", 0.8938, 0.0003, 0.7778], ["Y", 0.3334, 0.0961, 0.0413], ["Ta", 0.6605, 0.1825, 0.0597], ["O", 0.5279, 0.2049, 0.4331], ["Y", 0.5984, 0.6822, 0.228], ["O", 0.3697, 0.3976, 0.4918], ["O", 0.0148, 0.2575, 0.1925], ["Y", 0.8899, 0.8177, 0.3712], ["Y", 0.9692, 0.377, 0.7255], ["O", 0.6229, 0.4608, 0.5408], ["O", 0.5632, 0.937, 0.4081], ["O", 0.7871, 0.6953, 0.8951], ["O", 0.2308, 0.2557, 0.3803], ["Y", 0.9006, 0.3385, 0.0297], ["O", 0.1989, 0.258, 0.6717], ["O", 0.6871, 0.8785, 0.7646], ["O", 0.8779, 0.9563, 0.2378], ["Y", 0.8757, 0.1463, 0.2849], ["Ta", 0.8482, 0.066, 0.6122], ["Y", 0.6198, 0.8449, 0.5758], ["O", 0.8504, 0.2326, 0.668], ["O", 0.9034, 0.6455, 0.4831], ["Y", 0.673, 0.2713, 0.5789], ["O", 0.227, 0.619, 0.4623], ["Ta", 0.244, 0.6404, 0.2884], ["Y", 0.0829, 0.7054, 0.5838], ["O", 0.5182, 0.2356, 0.7046], ["Ta", 0.5521, 0.073, 0.3289], ["O", 0.8487, 0.1183, 0.0666], ["Ta", 0.1339, 0.9957, 0.5001], ["Ta", 0.1495, 0.1795, 0.2378], ["O", 0.4065, 0.6773, 0.3243], ["O", 0.1338, 0.4127, 0.8551], ["Y", 0.0103, 0.054, 0.9537], ["Ta", 0.3496, 0.8227, 0.6903], ["O", 0.8892, 0.8882, 0.9819], ["Ta", 0.9335, 0.5535, 0.2886], ["Ta", 0.2315, 0.5378, 0.7909], ["Ta", 0.6618, 0.4134, 0.2316], ["O", 0.8266, 0.4813, 0.6498], ["O", 0.244, 0.6783, 0.6989], ["O", 0.6214, 0.4936, 0.8288], ["O", 0.0148, 0.2358, 0.8924], ["Ta", 0.3433, 0.7558, 0.0191], ["O", 0.0017, 0.4367, 0.389], ["O", 0.3626, 0.9135, 0.0498], ["Y", 0.5778, 0.0458, 0.7991], ["O", 0.6661, 0.5227, 0.1213], ["O", 0.0681, 0.0803, 0.3563], ["O", 0.2356, 0.7307, 0.146], ["O", 0.0619, 0.6598, 0.2915], ["Ta", 0.7493, 0.5733, 0.5163], ["O", 0.2573, 0.4829, 0.2649], ["O", 0.3767, 0.8046, 0.8506], ["O", 0.6392, 0.6824, 0.4416], ["O", 0.2523, 0.6257, 0.9303], ["O", 0.2849, 0.0562, 0.4946], ["O", 0.0237, 0.0712, 0.5931], ["O", 0.7728, 0.2895, 0.1835], ["O", 0.5138, 0.1641, 0.9616], ["O", 0.7944, 0.1507, 0.4576], ["O", 0.1423, 0.0603, 0.1164], ["O", 0.4572, 0.9529, 0.677], ["O", 0.1911, 0.0857, 0.8804], ["O", 0.5525, 0.284, 0.1665]]}, "run_times": ["r²SCAN and HSE06 on the channel's crystal in our DFT code (8 atoms): 26 s on 16 vCPUs (Intel Xeon).", "melt, quench and vibrations of the glass with PET-MAD, 6 runs (96 atoms): 1,339 to 1,531 s each on 4 vCPUs (AMD EPYC).", "r²SCAN relaxation of the glass in our DFT code, 6 runs (96 atoms): 94 to 526 s each on 16 vCPUs (AMD EPYC, Intel Xeon).", "levels of the glass in our DFT code, once with HSE06 and twice with dielectric-dependent PBE0, 6 runs (96 atoms): 187 to 313 s each on 16 vCPUs (AMD EPYC, Intel Xeon).", "melt and quench of the insulator on the channel with PET-MAD, 10 runs (212 atoms): 615 to 3,014 s each on 16 vCPUs (AMD EPYC, Intel Xeon).", "r²SCAN relaxation of the stack in our DFT code, 10 runs (212 atoms): 126 to 382 s each on 16 vCPUs (AMD EPYC, Intel Xeon)."]}